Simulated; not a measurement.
{"material": "rutile TiO₂ with 1 Ga for Ti and 1 Sb for Ti in 16 formula units, in the lowest arrangement found, stress-free", "wanted": "its permittivity, soft modes and gap, as a capacitor's dielectric", "series": ["rutile TiO₂ with 1 M for Ti and 1 Sb for Ti in 16 formula units, in the lowest arrangement found, stress-free: M changes", "rutile TiO₂ with 1 Ga for Ti in 16 formula units, made neutral, in the lowest arrangement found, stress-free: what makes it neutral changes", "rutile TiO₂ with 1 Ga for Ti and 1 M for Ti in 16 formula units, in the lowest arrangement found, stress-free: M changes", "rutile TiO₂ with n times 1 Ga for Ti and 1 Sb for Ti, in the lowest arrangement found, stress-free: the share changes"], "method": "Plane-wave PAW DFT in VASP 6.6.1 (a patched build, r10), at 0 K and without spin, in a neutral periodic cell, Ti₁₄GaSbO₃₂. It has a cutoff of 600 eV, mostly the GW potentials, a correction for Pulay stress, and 8 k-points, moved a quarter of a step off Γ. The learned potential PET-MAD relaxed all 6 distinct arrangements of the added and missing atoms. It then searched for distortions from 190 shaken starts, and PBEsol relaxed its lowest 4 minima and went on from the lowest. The arrangements had two searches, of which the second and longer favoured symmetric ones, and replaced the first only if PBEsol put it 3 meV per formula unit lower. Each functional relaxed the atoms and the lattice itself, and went on downhill wherever a vibration at Γ was unstable, alone or with a strain, whose stiffness was taken from the learned potential. So only distortions with this cell's period were tried. Force constants are by central differences: along all 141 directions in PBEsol, and along the soft and polar ones (19 in r²SCAN+rVV10 and 22 in the LDA) in the others, with PBEsol's between the rest. Optical permittivities and Born charges are by perturbation theory, which VASP doesn't have for meta-GGAs. So each permittivity that is labelled r²SCAN+rVV10 has that functional's structure and forces, but PBEsol's optical part and Born charges on that structure. For fields of 1 MV/cm, the atoms are relaxed at fixed strain under the field's forces on their zero-field Born charges, with the symmetry that the field leaves. Gaps are on a finer mesh through Γ. A hybrid's is for the r²SCAN+rVV10 structure, as PBEsol's gap there plus the hybrid's change from it on a coarse mesh. The dielectric-dependent hybrid is PBE0 with its share of exact exchange set to 1 over PBEsol's mean optical permittivity there. In r²SCAN+rVV10 the force on an atom of Ga has a numerical ripple as it crosses the real-space grid. That was measured by sliding the whole crystal rigidly, at one k-point, and taken off the force constants, though some of it remains in the structure and in the values in a field. ", "definitions": "Permittivities are relative and at fixed strain, for one domain with classical ions at 0 K, and have no part from moving walls, hopping defects or carriers. a, b and c are the conventional axes of the ideal rutile structure, as this cell deforms them. Where it shears them, values along a, b and c are along the three perpendicular directions that lie nearest to them. A mean is a third of the trace. A numerical range is for every force constant being 0.1 eV/Å² stiffer or softer, and a permittivity is given as over a value where a direction that carries a dipole is too flat to resolve. The permittivity between two fields is the change in electric displacement over the change in field, each applied to the relaxed cell. An axis's soft mode is the lowest transverse vibration that gives at least a tenth of the ions' permittivity along it, or else the one that gives most. Where several give about a tenth, a slight change in the forces can change which that is. A negative frequency is an imaginary one. A polar distortion is one that allows a polarisation which the ions on their ideal sites wouldn't, and may be only a dopant's off-centring. Shifts are from the nearest ideal sites, less the anions' mean shift. Their polarisation has no part from the electrons, and includes that of the atoms that move around a dopant or vacancy, which isn't ferroelectricity. Space groups hold within 0.012 Å, and coordinations are Hoppe's effective ones. A cell's framework is the bonds of the cations on Ti's sites, up to 1.3 times each one's mean length. The cell counts as its phase while it keeps most of the ideal framework's bonds, gains few others, and keeps roughly its shape, so it may be tilted, distorted, or rebuilt around a dopant.", "known_errors": ["Against measurements, where the first method is judged by marks that were set beforehand. In these checks alone, a cell with any polar distortion counts as having a 1/ε of 0, since none of the measured crystals is ferroelectric.", "1/ε of rutile, anatase, SnO₂ and GeO₂ at room temperature, in r²SCAN+rVV10, PBEsol and the LDA: 7 values are off by a mean 27%, 31% and 21%, or with signs −23%, −31% and −19% (mark 20%). That misses.", "1/ε of rutile, titanates and BaZrO₃ under 50 K, in r²SCAN+rVV10, PBEsol and the LDA: 6 values are off by a mean 32%, 49% and 31%, or with signs −27%, −49% and −2.7% (mark 20%). That misses.", "1/ε between undoped oxides or their axes, in r²SCAN+rVV10, PBEsol and the LDA: 20 changes are off by 23%, 24% and 26% of their mean size (mark 50%); the sign is right in 20, 20 and 20 of 20 (mark 80%). That passes. Scored again afterwards, with each polar cell's own permittivity: 20 changes are off by 24%, 26% and 26% of their mean size; the sign is right in 20, 19 and 20 of 20.", "1/ε with doping or alloying, in rutile, perovskites and MgO, where Al in rutile has only a sign, in r²SCAN+rVV10, PBEsol and the LDA: 7 changes are off by 132%, 122% and 136% of their mean size (mark 50%); the sign is right in 8, 5 and 7 of 10 (mark 80%). That misses. Scored again afterwards, with each polar cell's own permittivity: 7 changes are off by 62%, 72% and 63% of their mean size; the sign is right in 8, 6 and 7 of 10.", "SrTiO₃'s permittivity between ±1 MV/cm at room temperature, from a fit that is probably extrapolated, and which of two directions in rutile a field lowers more, in r²SCAN+rVV10, PBEsol and the LDA: 1 value is off by 39%, 54% and 17%, or with signs 39%, 54% and 17% (mark 30%); the sign is right in 1, 1 and 1 of 1 (mark 100%). That misses.", "Undoped oxides' soft modes at room temperature, in r²SCAN+rVV10, PBEsol and the LDA: 11 values are off by a mean 17%, 27% and 15%, or with signs −14%, −27% and −9% (mark 15%). That misses.", "Undoped oxides' lattice constants at room temperature, in r²SCAN+rVV10, PBEsol and the LDA: 12 values are off by a mean 0.2%, 0.3% and 1.2%, or with signs −0.2%, −0.3% and −1.2% (mark 0.5%). That passes.", "Undoped oxides' optical permittivity, which for the first method is PBEsol's on its structure, in r²SCAN+rVV10, PBEsol and the LDA: 7 values are off by a mean 15%, 16% and 15%, or with signs 15%, 16% and 15% (mark 10%). That misses.", "Undoped oxides' gaps, mostly optical ones, in HSE06, the dielectric-dependent hybrid, r²SCAN+rVV10, PBEsol and the LDA: 18 values are off by a mean 8%, 6%, 29%, 42% and 40%, or with signs −2.6%, 3.0%, −29%, −42% and −40% (mark 10%); 11 changes are off by 38%, 20%, 38%, 48% and 43% of their mean size (mark 50%); the sign is right in 10, 11, 10, 9 and 10 of 11 (mark 80%). That passes.", "Undoped rutile TiO₂ is much too soft here. Its permittivity in r²SCAN+rVV10 is about 270 along a and 440 along c, against a measured 90 and 167 at room temperature, and 115 and 251 at 4 K (Samara and Peercy). So it probably turns polar too readily with strain or dopants. In PBEsol even the stress-free crystal distorts, by its vibration at (½, ½, ¼), which the real one doesn't.", "A ferroelectric cell's permittivity is that of one frozen domain. So a dopant or strain that makes it more polar can lower it here, and yet raise it at room temperature, by bringing the Curie point nearer. No such permittivity has a check against measurements.", "A finer k-mesh moved a soft mode's force constant by up to 0.1 eV/Å² in rutile, anatase and SrTiO₃, which is about 3% of a permittivity of 100, and 30% of one of 1,000. Equivalent axes can differ by as much. Four cases were repeated whole on finer meshes, which moved their gaps by under 1%.", "In the first 63 repeats in Quantum ESPRESSO, with other potentials, PBEsol's 1/ε differed by a median 3%. Soft crystals differed more: KTaO₃'s permittivity was about 330 here and 2,500 there, and BaO's 109 and 75.", "A doped cell is one arrangement, and not an average over them. So the arrangement, and the cell's shape, can decide the sign of a change, and of a trend with the share.", "The learned potential slightly favours polar forms. Of the first 135 cells that were searched again from another seed, two ended lower, by 1 and 4 meV per formula unit. "], "doubts": ["Some of these results are doubtful; see the notes after them."], "principal_static_permittivities": {"r²SCAN+rVV10": [259, 279, 335], "LDA": [167, 186, 266]}, "its_share_of_the_ions'_permittivity": {"r²SCAN+rVV10": [0.31, 0.31, 0.35], "LDA": [0.23, 0.23, 0.32]}, "gap_eV": {"r²SCAN+rVV10": 2.18, "LDA": 1.76, "HSE06": 3.36, "dielectric-dependent hybrid": 3.04}, "dielectric-dependent_hybrid's_share_of_exact_exchange": 0.137, "space_group": {"r²SCAN+rVV10": "Fmm2, whose arrangement is itself polar", "PBEsol": "Fmm2, whose arrangement is itself polar", "LDA": "Fmm2, whose arrangement is itself polar"}, "a_b_c_A": {"r²SCAN+rVV10": [4.589, 4.589, 2.962], "LDA": [4.559, 4.559, 2.932]}, "angles_deg": {"r²SCAN+rVV10": [90.0, 90.0, 90.1], "LDA": [90.0, 90.0, 90.1]}, "volume_per_formula_unit_A3": {"r²SCAN+rVV10": 31.19, "LDA": 30.47}, "polarisation_of_the_ions'_shifts_by_formal_charges_uC_per_cm2": {"r²SCAN+rVV10": 1.4, "LDA": 1.4}, "what_explains_them_in_r²SCAN+rVV10": {"by_element": {"Ti": {"shortest_bond_A": 1.88, "coordination": 6.0, "largest_shift_A": 0.1}, "Sb": {"shortest_bond_A": 1.97, "coordination": 6.0, "largest_shift_A": 0.01}, "Ga": {"shortest_bond_A": 1.962, "coordination": 6.0, "largest_shift_A": 0.02}, "O": {"largest_shift_A": 0.03}}, "framework's_bonds": {"ideal": 96, "lost": 0, "new": 0}, "valence_edge": {"elements'_shares": {"O": 0.98}}, "conduction_edge": {"elements'_shares": {"Ti": 0.93}}}, "r²SCAN+rVV10_structure": {"cell_A": [[4.586, 4.586, 5.924], [4.586, 4.586, -5.924], [-4.592, 4.592, -5.924]], "fractional_positions": {"Ti": "0.1272 0.3728 0.0038; 0.0001 0.9999 0.0000; 0.3786 0.1214 0.0072; 0.1266 0.8704 0.5000; 0.9918 0.5082 0.5000; 0.3786 0.6311 0.5000; 0.6296 0.3734 0.5000; 0.8689 0.1214 0.5000; 0.2501 0.7499 0.0000; 0.6234 0.8766 0.9962; 0.5001 0.4999 0.0000; 0.8715 0.6285 0.9928; 0.7501 0.2499 0.0000; 0.7464 0.7536 0.5000", "Sb": "0.2492 0.2508 0.5000", "Ga": "0.5021 0.9979 0.5000", "O": "0.0974 0.0970 0.5000; 0.2218 0.2782 0.6976; 0.4746 0.0254 0.6976; 0.0242 0.4758 0.3024; 0.0992 0.5963 0.0018; 0.2770 0.2230 0.3024; 0.1528 0.1520 0.0009; 0.3480 0.3472 0.0009; 0.5974 0.0981 0.9982; 0.0270 0.9719 0.8047; 0.2765 0.7215 0.8046; 0.1527 0.6521 0.5000; 0.3465 0.8471 0.5000; 0.5281 0.4730 0.8047; 0.2235 0.7777 0.1953; 0.4030 0.4026 0.5000; 0.5977 0.5975 0.5000; 0.7785 0.2235 0.8046; 0.4740 0.5281 0.1954; 0.6529 0.1535 0.5000; 0.8479 0.3473 0.5000; 0.7223 0.2765 0.1953; 0.9719 0.0260 0.1954; 0.7262 0.7738 0.6978; 0.9722 0.5278 0.6951; 0.5284 0.9716 0.3022; 0.4019 0.9026 0.9982; 0.7770 0.7230 0.3049; 0.6519 0.6528 0.9991; 0.8472 0.8481 0.9991; 0.9037 0.4008 0.0018; 0.9025 0.9023 0.5000"}}, "notes_on_the_results": {"doubts": ["In PBEsol a vibration that carries a dipole is so soft that the static permittivity along b (the most polarisable axis in PBEsol) is uncertain by more than 20%.", "The functionals differ more than twofold on the static permittivity along b (the most polarisable axis in PBEsol).", "In r²SCAN+rVV10, PBEsol and the LDA the cell is polar, so its permittivity may be a frozen ferroelectric's, and far from that at room temperature.", "In PBEsol a vibration is so flat that the space group, and the directions of any tilts or polarisation, aren't settled."]}, "run_times": ["a search with the learned potential PET-MAD, 3 runs (48 atoms): 160 to 274 s each on 16 vCPUs (AMD EPYC, Intel Xeon).", "a search with the learned potential PET-MAD, 3 runs (48 atoms): 209 to 371 s each on 32 vCPUs (AMD EPYC, Intel Xeon).", "PBEsol relaxation in VASP, 17 runs (48 atoms): 120 to 990 s each on 32 vCPUs (AMD EPYC, Intel Xeon).", "PBEsol forces on displaced atoms in VASP, 15 runs (48 atoms): 1,121 to 3,297 s each on 32 vCPUs (AMD EPYC, Intel Xeon).", "r²SCAN+rVV10 relaxation in VASP, 4 runs (48 atoms): 692 to 2,280 s each on 32 vCPUs (AMD EPYC).", "PBEsol permittivity and Born charges by perturbation theory in VASP, 3 runs (48 atoms): 2,632 to 5,884 s each on 32 vCPUs (AMD EPYC, Intel Xeon).", "r²SCAN+rVV10 forces on displaced atoms in VASP, 10 runs (48 atoms): 1,087 to 2,374 s each on 32 vCPUs (AMD EPYC, Intel Xeon).", "r²SCAN+rVV10 forces on a crystal that slides across the grid in VASP, 2 runs (48 atoms): 1,790 to 2,281 s each on 16 vCPUs (Intel Xeon).", "r²SCAN+rVV10 relaxation under constant forces in VASP, 2 runs (48 atoms): 2,688 to 2,736 s each on 32 vCPUs (AMD EPYC, Intel Xeon).", "r²SCAN+rVV10 levels on a fine mesh in VASP (48 atoms): 1,424 s on 32 vCPUs (AMD EPYC).", "PBEsol relaxation under constant forces in VASP (48 atoms): 1,259 s on 32 vCPUs (Intel Xeon).", "PBEsol levels on a fine mesh in VASP, 4 runs (48 atoms): 877 to 1,124 s each on 32 vCPUs (AMD EPYC).", "LDA relaxation in VASP, 3 runs (48 atoms): 126 to 1,110 s each on 32 vCPUs (AMD EPYC, Intel Xeon).", "LDA forces on displaced atoms in VASP, 9 runs (48 atoms): 218 to 2,083 s each on 32 vCPUs (AMD EPYC).", "LDA permittivity and Born charges by perturbation theory in VASP (48 atoms): 4,129 s on 32 vCPUs (Intel Xeon).", "LDA relaxation under constant forces in VASP, 2 runs (48 atoms): 377 to 1,248 s each on 32 vCPUs (AMD EPYC, Intel Xeon).", "LDA levels on a fine mesh in VASP (48 atoms): 890 s on 32 vCPUs (AMD EPYC).", "HSE06 single point in VASP, 3 runs (48 atoms): 1,294 to 1,991 s each on 32 vCPUs (AMD EPYC).", "dielectric-dependent hybrid single point in VASP (48 atoms): 1,462 s on 32 vCPUs (Intel Xeon)."]}